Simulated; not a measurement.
{"formula": "FePt2", "space_group": "I4/mmm", "property": "shifts of the vibrations at Γ with pressure", "method": {"name": "harmonic modes at Γ, from force constants by displacements in r²SCAN, in cells with 2% less and more volume, with the shape and atoms relaxed, in the same magnetic order", "program": "The DFT code, with our own scripts for the modes and their slopes", "known_error": "In our only test on a metal, Sb, the slope was nearly twice the measured one, while in 14 insulators without moments, half of 62 measured slopes, all under 10 cm⁻¹ per GPa, were met within 0.4."}, "notes": ["A Grüneisen parameter is −d ln ν/d ln V, and a slope is that times the frequency over the bulk modulus, both at zero pressure and 0 K.", "In our tests, two codes' Grüneisen parameters differed by up to 0.15 for lines above 170 cm⁻¹, and mostly by up to 0.4 for those from 90 to 150, and none under 90 was compared. For a line near 90 cm⁻¹ that pressure softens fast, they were −5.9 and −4.4.", "In our tests on 20 non-magnetic metals in r²SCAN, 1.5 times the k-points along each axis changed the highest line's Grüneisen parameter by 3% or less in 18, and by 10 and 14% in the other two.", "The k-points can move a metal's low modes far: in our tests a denser mesh raised one by half in one metal, and made a large imaginary one real in another.", "Wavevectors q are in the reciprocal axes of the conventional cell.", "The values leave out spin–orbit coupling.", "The remaining notes are on the crystal's structure and ground state.", "r²SCAN puts the magnetic metals Cr, Fe and Co too low in energy beside many of their compounds, so one that has been made can seem unstable, most of all where that element is among its competing phases.", "r²SCAN can give a metal moments that are too large, or that the real one lacks, and can choose the wrong order."], "caution": "Some of these results are doubtful; see the notes after them.", "values": {"highest_mode_slope_cm-1_per_GPa": 2.4, "highest_mode_gruneisen_parameter": 2.14, "least_gruneisen_parameter_of_modes_from_50_cm-1": 2.14, "modes": [{"frequency_cm-1": 83, "symmetry": "Eg", "allowed_in": "Raman", "gruneisen_parameter": 3.2, "slope_cm-1_per_GPa": 1.1, "kinetic_energy_and_motion": "Pt 100%"}, {"frequency_cm-1": 149, "symmetry": "A1g", "allowed_in": "Raman", "gruneisen_parameter": 2.9, "slope_cm-1_per_GPa": 1.8, "kinetic_energy_and_motion": "Pt 100%"}, {"frequency_cm-1": 173, "symmetry": "Eu", "allowed_in": "infrared", "gruneisen_parameter": 2.51, "slope_cm-1_per_GPa": 1.9, "kinetic_energy_and_motion": "Fe 87%"}, {"frequency_cm-1": 264, "symmetry": "A2u", "allowed_in": "infrared", "gruneisen_parameter": 2.14, "slope_cm-1_per_GPa": 2.4, "kinetic_energy_and_motion": "Fe 87%"}], "bulk_modulus_GPa": 233, "percent_change_of_axes_for_1_percent_of_volume": {"a": 0.32, "c": 0.35}}, "structure": {"cell": {"a": 2.746, "c": 11.44}, "sites": [["Fe", "2a", 0, 0, 0], ["Pt", "4e", 0, 0, 0.3424]], "relaxed_in": "r²SCAN", "starting_structure": "a calculated one from the Alexandria database"}, "ground_state": {"method": "r²SCAN", "program": "dft", "energy_above_hull_meV_per_atom": 4, "magnetic_order": "ferromagnetic"}, "notes_on_the_results": {"notes": ["If it's really a metal, free electrons largely hide the infrared lines.", "Its harmonic spectrum, by frozen waves, has a mode of 41i cm⁻¹ at q = (1/4, 0, 3/4), so the crystal may distort at 0 K, and all of this is for the undistorted structure. r²SCAN can invent an imaginary mode in a magnetic metal: in our test it gave a stable ferromagnet (hcp Co) a large one, in two programs."]}, "run_times": {"this_property": ["r²SCAN relaxation in a fixed cell, 7 runs (3 atoms, 4,608 k-points, spin-polarised): from 6 s (1 step) to 14 s (3 steps) on 16 vCPUs (AMD EPYC), summing to 69 s.", "r²SCAN finite-difference Γ-point phonons with their ground state, 3 runs (3 atoms, 4,608 k-points, spin-polarised): 2.1 to 2.3 min each on 16 vCPUs (AMD EPYC), summing to 6.6 min.", "Together these used 2.1 vCPU-hours."]}}